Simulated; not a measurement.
{"formula": "MnN2F4", "space_group": "C2/m", "property": "effective masses", "method": {"name": "r²SCAN+U+rVV10 without spin–orbit coupling or phonons, as the bare bands' conductivity masses, averaged over each edge's carriers at 300 K", "program": "The DFT code and BoltzTraP2 26.3.1"}, "notes": ["A carrier's mass is the harmonic mean over directions.", "The distance to the next band is the least at one k-point, among the states within 0.1 eV of the edge.", "A density-of-states mass is that of one band with both spins which would hold as many carriers.", "The moments are held in their order, which a real crystal may have lost at 300 K. Another order, even of nearly the same energy, can halve or double a heavy mass.", "Values are capped at 50 mₑ. A heavier mass is only rough, and the interpolation's noise can make it far too light.", "These masses can depend strongly on the U, and with the same U two codes differed by a quarter in one of our tests. Real carriers in such a crystal may hop as small polarons, which are left out.", "Coordinates of k are in the reciprocal axes of the conventional cell.", "The remaining notes are on the crystal's structure and ground state.", "In our tests on five chlorides and bromides, the gap in r²SCAN with a U was up to 1.5 eV too narrow. We have tested no fluoride, whose gap may be several eV too narrow.", "r²SCAN+U+rVV10 can choose the wrong magnetic order, or give one to a crystal that really has none."], "caution": "Some of these results are doubtful; see the notes after them.", "values": {"electron_mass_mₑ": 16, "electron_masses_by_direction_mₑ": {"along b": 5.4, "at 17° from the normal to the bc plane": "over 50", "at 17° from c": "over 50"}, "electron_density_of_states_mass_mₑ": 14, "effective_density_of_conduction_states_at_300_K_per_cm3": 1.4e+21, "conduction_bottom_at": "zone-boundary point k = (0.5, 0.5, −0.5)", "distance_to_the_next_conduction_band_of_its_spin_eV": 1.97, "distance_to_the_conduction_bottom_of_the_other_spin_eV": 1.36, "hole_mass_mₑ": 6.7, "hole_masses_by_direction_mₑ": {"along b": 2.7, "along a": 13, "normal to the ab plane": "over 50"}, "hole_density_of_states_mass_mₑ": 5.9, "effective_density_of_valence_states_at_300_K_per_cm3": 3.6e+20, "valence_top_at": "zone-boundary point k = (1, 0, −0.5)", "distance_to_the_next_valence_band_of_its_spin_eV": 0.08, "distance_to_the_valence_top_of_the_other_spin_eV": 0.45}, "structure": {"cell": {"a": 9.751, "b": 2.924, "c": 8.323, "beta": 124.22}, "sites": [["Mn", "2a", 0, 0, 0], ["N", "4i", 0.4348, 0, 0.4749], ["F", "4i", 0.0894, 0, 0.8691], ["F", "4i", 0.3666, 0, 0.8513]], "relaxed_in": "r²SCAN+U+rVV10 (U = 1.7 eV on Mn)", "starting_structure": "a calculated one from the Alexandria database"}, "ground_state": {"method": "r²SCAN+U+rVV10", "program": "dft", "energy_above_hull_meV_per_atom": 75, "magnetic_order": "ferromagnetic", "kind_of_order_is_decided_in_this_method": false}, "notes_on_the_results": {"notes": ["Electrons, whose edge lies at the zone-boundary point k = (0.5, 0.5, −0.5): 5.39 mₑ along b, 210 at 17° from the normal to the bc plane and 3900 at 17° from c, with a harmonic mean of 15.7. Their density-of-states mass, that of one band with both spins which would hold as many carriers as all their valleys do, is 14.4 mₑ. At the edge's own wavevector, the next band of its spin lies 2.17 eV higher. Among the states within 0.1 eV of the edge, that vertical distance falls to about 1.97 eV. The other spin's edge lies about 1.36 eV higher.", "Holes, whose edge lies at the zone-boundary point k = (1, 0, −0.5): 2.70 mₑ along b, 12.9 along a and 1000 normal to the ab plane, with a harmonic mean of 6.68. Their density-of-states mass, that of one band with both spins which would hold as many carriers as all their valleys do, is 5.89 mₑ. At the edge's own wavevector, the next band of its spin lies 0.16 eV lower. Among the states within 0.1 eV of the edge, that vertical distance falls to about 0.08 eV. The other spin's edge lies about 0.45 eV lower.", "The gap of these bands, 1.52 eV, is well under HSE06's, 3.12, but HSE06 can overstate the gaps of such compounds, so either may be the nearer.", "The remaining notes are on the crystal's structure and ground state.", "The crystal's relaxation began in space group P-1 with 7 atoms in the primitive cell, and ended within 0.03 Å of the higher symmetry of space group C2/m.", "The magnetic order is undecided, since the lowest states are too close to rank with confidence."], "on_the_method": {"known_error": "We have no test on magnets or on bands as narrow as its electrons' and holes', whose masses depend strongly on the functional and the U, and whose real carriers often hop as small polarons."}}, "run_times": {"this_property": ["r²SCAN+U+rVV10 single point with band energies, 4 runs (7 atoms, 416 k-points, spin-polarised): from 13 s (bands at 282 k-points) to 15 s (bands at 313 k-points) on 16 vCPUs (AMD EPYC), summing to 55 s.", "BoltzTraP2, band interpolation and Boltzmann transport (7 atoms, 4 bands, 555 irreducible k-points): 7 s on 4 vCPUs (Intel Xeon).", "Together these used 15 vCPU-minutes."]}}